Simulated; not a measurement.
{"formula": "La3CoNi", "space_group": "C2/m", "property": "magnetic ground state among collinear orders", "method": {"name": "r²SCAN", "program": "dft", "known_error": "On metals of V to Ni other than oxides and halides in our tests, it told rightly whether a magnet has a net moment or is an antiferromagnet in 82 of 96, made strong magnets' net moments 14% too large on average, and gave moments to 13 of 22 that have no magnetic order. Its competing phases and elements may have used any of our builds. Put on one zero, their energies agreed within 0.13 meV per atom in nine of ten, but about one magnetic run in fifty ended in another state."}, "notes": ["The moments are spins alone, and a site's is that within a sphere whose radius is about 0.4 of its atom's shortest bond.", "A label such as La2 counts that element's sites, in the structure's order.", "The polarisation is averaged over about 0.1 eV.", "Moments that are too large can reverse the polarisation's sign, as they do in iron.", "r²SCAN puts the magnetic metals Cr, Fe and Co too low in energy beside many of their compounds, so one that has been made can seem unstable, most of all where that element is among its competing phases.", "In our tests r²SCAN made most magnetic metals' net moments too large, a few by over half. A weak moment can be several times too large, and even a large one may not be real."], "caution": "Some of these results are doubtful; see the notes after them.", "structure": {"cell": {"a": 14.025, "b": 3.802, "c": 10.411, "beta": 112.7}, "sites": [["La", "4i", 0.1172, 0, 0.1811], ["La", "4i", 0.3608, 0, 0.1438], ["La", "4i", 0.3697, 0, 0.4967], ["Co", "4i", 0.2464, 0, 0.7169], ["Ni", "4i", 0.0349, 0, 0.6454]], "relaxed_in": "r²SCAN", "starting_structure": "a guess, made by putting other elements into another crystal's structure, and relaxing or resizing it with learned potentials"}, "values": {"magnetic_order": "ferromagnetic", "kind_of_order_is_decided_in_this_method": false, "net_moment_μB_per_formula_unit": 0.44, "magnetisation_T": 0.04, "site_moments_μB": {"La2": 0.07, "La3": -0.03, "Co": 0.19, "Ni": 0.04}, "spin_polarisation_at_fermi_level_percent": 0, "list_of_orders": [{"order": "parallel spins", "energy_meV_per_magnetic_atom": 0}, {"order": "spins opposed in all of the Co–Co pairs at 4.94 Å", "energy_meV_per_magnetic_atom": 2.6}, {"order": "no moments", "energy_meV_per_magnetic_atom": 18.9}]}, "ground_state": {"method": "r²SCAN", "program": "dft", "energy_above_hull_meV_per_atom": 71}, "notes_on_the_results": {"notes": ["By their coarse meshes of k-points, the list's energies can be several meV off.", "The magnetic order is undecided, since the lowest states are too close to rank with confidence. One of them has opposed spins and no net moment, and the values are for another. DFT often gives a metal weak moments that the real one lacks, so this one's may not be real.", "This is the lowest state found from 13 collinear starts. The list's distances and energies, per Co, are from rougher runs with fewer k-points, on the structure relaxed from parallel spins. With the full k-points, and relaxed only where that promised a gain, the best other state lies 1.1 meV per Co higher."]}}